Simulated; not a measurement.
{"formula": "Ti4Ta2In3N3", "space_group": "C2/c", "property": "Bader charges", "method": {"name": "r²SCAN, with Bader's analysis of the density", "program": "our DFT code", "known_error": "In our tests on over 100 crystals, our DFT code's and VASP's mean charges of an element differed by 0.01 e in the median, and by about 0.3 e at most, in perchlorates, where our DFT code's match a calculation with all the electrons."}, "notes": ["A Bader charge is not an oxidation state: in a salt it's usually smaller, and in an alloy it also counts how the atoms share the space.", "Our own script averages the atoms' charges, and gives any maximum of the density on a bond between two like atoms of a non-metal or metalloid to those atoms.", "Electrons between the atoms, as in an electride, count as an atom's unless the density has a maximum there.", "The values leave out spin–orbit coupling."], "structure": {"cell": {"a": 9.225, "b": 5.335, "c": 14.537, "beta": 102.19}, "sites": [["Ti", "8f", 0.1102, 0.0825, 0.0814], ["Ti", "8f", 0.2226, 0.0837, 0.4186], ["Ta", "8f", 0.0563, 0.4164, 0.9182], ["In", "4e", 0, 0.9179, 0.25], ["In", "8f", 0.1675, 0.4156, 0.2502], ["N", "4c", 0.25, 0.25, 0], ["N", "8f", 0.0855, 0.2439, 0.4999]], "relaxed_in": "r²SCAN", "starting_structure": "a calculated one from the Open Quantum Materials Database"}, "values": {"mean_charges_e": {"Ti": 1.4, "Ta": 1.08, "In": -0.69, "N": -1.9}, "mean_basin_volumes_Å3": {"Ti": 10.2, "Ta": 15.8, "In": 23.0, "N": 11.1}}, "ground_state": {"method": "r²SCAN", "program": "our DFT code", "energy_above_hull_meV_per_atom": 64, "magnetic_order": "none"}, "run_times": {"this_property": ["Our DFT code, r²SCAN single point with Bader charges (24 atoms, 300 k-points): 66 s on 16 vCPUs (Intel Xeon)."]}}